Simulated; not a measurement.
{"formula": "AuCN", "space_group": "P6mm", "property": "Raman spectrum", "method": {"name": "harmonic modes at Γ, from force constants by displacements in r²SCAN+rVV10, and Born charges and Raman tensors by perturbation theory in r²SCAN, with Placzek's formula for a powder's areas at 532 nm and 300 K, off resonance", "program": "The DFT code, with our own scripts for the modes, their symmetries and their areas", "known_error": "In our tests on 40 insulators, half of 110 measured Raman lines were met within 1.4%, and nine in ten within 7%; the line of largest area was the one that is measured strongest in 8 of 10 crystals (whose spectra we took from memory), and no efficiency was set against a measured one."}, "notes": ["Strongest means of largest area. Widths aren't calculated, and a narrow line may stand taller.", "Only a few kinds of bond are examined in naming a mode's motion, so it may also stretch others.", "Stability away from Γ wasn't calculated.", "The values leave out spin–orbit coupling.", "The remaining notes are on the crystal's structure and ground state.", "With spin–orbit coupling a gap in r²SCAN+rVV10 is usually too narrow, so it needn't be nearer the real one than the gap without."], "caution": "Some of these results are doubtful; see the notes after them.", "values": {"lines_allowed_by_symmetry": 4, "strongest_line_cm-1": 2273, "strongest_line_percent_of_area": 89, "strongest_line_efficiency_1e-9_per_cm_per_sr": 3000, "total_efficiency_1e-9_per_cm_per_sr": 3400, "lines": [{"frequency_cm-1": 228, "symmetry": "E1", "area_percent_of_strongest": 8, "kinetic_energy_and_motion": "N 79%; shifts CN groups"}, {"frequency_cm-1": 369, "symmetry": "E1", "area_percent_of_strongest": "<1", "kinetic_energy_and_motion": "C 83%, N 15%; turns CN groups"}, {"frequency_cm-1": 607, "symmetry": "A1", "area_percent_of_strongest": 4, "kinetic_energy_and_motion": "N 49%, C 40%; shifts CN groups"}, {"frequency_cm-1": 2273, "symmetry": "A1", "area_percent_of_strongest": 100, "kinetic_energy_and_motion": "C 55%, N 45%; stretches C–N"}], "optical_modes_by_where_symmetry_allows_them": {"Raman and infrared": "2A1 + 2E1"}, "mean_electronic_permittivity": 6.27}, "structure": {"cell": {"a": 3.325, "c": 5.073}, "sites": [["Au", "1a", 0, 0, 0], ["C", "1a", 0, 0, 0.3804], ["N", "1a", 0, 0, 0.6082]], "relaxed_in": "r²SCAN+rVV10", "starting_structure": "a calculated one from the Materials Project"}, "ground_state": {"method": "r²SCAN+rVV10", "program": "dft", "energy_above_hull_meV_per_atom": 396, "magnetic_order": "none"}, "notes_on_the_results": {"notes": ["In the vibration at 2273 cm⁻¹, with the largest move of an atom taken as 0.1 Å, the first-order changes of length include +0.18 Å for C–N (1.16 Å long), −0.10 Å for Au–C (1.93 Å long) and −0.08 Å for Au–N (1.99 Å long).", "With a least direct gap of only 1.43 eV in r²SCAN+rVV10, the Raman strengths are rough, and in our test a gap of 1.2 eV gave ZnO the wrong strongest line. They grow fast as a gap narrows, so any error in the gap shows in them, and a laser of 2.33 eV that is near the real gap, or above it, gives other strengths, by resonance.", "Polar modes are given at their transverse frequencies, with only the Raman area that is scattered within about 15 cm⁻¹ of those. Their longitudinal and oblique waves scatter at other frequencies, up to 2290 cm⁻¹, and are left out of the lines, the total and the shares.", "The remaining notes are on the crystal's structure and ground state.", "At its size, the gap in r²SCAN+rVV10 is typically 20 to 40% too narrow, by our tests, and can be under half the real one."]}, "run_times": {"this_property": ["r²SCAN+rVV10 finite-difference Γ-point phonons with their ground state (3 atoms, 600 k-points): 20 s on 4 vCPUs (AMD EPYC).", "r²SCAN DFPT permittivity and Born charges with their ground state (3 atoms, 600 k-points, 2,560-point k-mesh for the density and further k-points of its own for the field's response): 19 s on 4 vCPUs (AMD EPYC).", "r²SCAN DFPT Raman tensors and χ⁽²⁾ with their ground state (3 atoms, 245 k-points, 2,816-point k-mesh for the density and further k-points of its own for the field's response): 36 s on 16 vCPUs (AMD EPYC).", "Together these used 12 vCPU-minutes."]}}